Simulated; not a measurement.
{"formula": "Cu2ZnSiTe2Se2", "space_group": "Fmm2", "property": "lattice thermal conductivity", "of": {"temperature_K": 300}, "method": {"name": "the phonons' Boltzmann equation with three-phonon, four-phonon and isotope scattering, and wave-like tunnelling between branches, on forces from r²SCAN", "program": "The DFT code, phono3py 4.13 and FourPhonon 1.3, with our own scripts for the force constants", "known_error": "In our test of r²SCAN near 300 K on 44 crystals that are bonded in three dimensions, it lay typically 13% above single crystals' measured values and 50% above polycrystals', and one in ten was off by a factor of 2."}, "notes": ["Te and Se are ordered here on sites with like surroundings, over which a real sample may mix them at random. The conductivity is the ordered model's. Scattering by disorder is left out, so the disordered alloy's may be several times lower, above all where it mixes unlike masses.", "The conductivity is a mean over directions, for the perfect lattice as it is at 0 K, whether or not that survives to this temperature.", "The force constants were fitted to the forces in 178 randomly displaced supercells, with Born charges found by perturbation theory with r²SCAN.", "The strongest bonds set the cubic forces' share, which says little of a loosely held atom.", "The carriers' medians are weighted by the heat that each mode carries, and that of the free path needn't be the product of the other two. These medians follow whichever modes still carry the heat, so more scattering can raise them.", "Branches are counted from the lowest at each wavevector.", "The phonons' mesh has 1,260 wavevectors, and a listed mode's share of the heat is that of all its equivalent wavevectors together. The modes nearest Γ also stand for the longer waves that the mesh misses, so their shares, and those of the lowest frequencies, depend on the mesh.", "Tunnelling between branches is in the conductivity, and is left out of the shares of the heat and of the medians.", "Wavevectors q are in the reciprocal axes of the conventional cell.", "The values leave out spin–orbit coupling.", "The remaining notes are on the crystal's structure and ground state.", "r²SCAN puts Cu's and Ag's filled d levels too high, so such a compound's gap is typically 0.6 to 1.1 eV too narrow, and can close."], "values": {"conductivity_W_per_m_K": 5.4, "conductivity_by_axis_W_per_m_K": {"a": 5.1, "b": 6.1, "c": 5.1}, "isotopically_pure_conductivity_W_per_m_K": 5.5, "conductivity_in_100_nm_grains_W_per_m_K": 2.6, "conductivity_by_axis_within_one_100_nm_grain_W_per_m_K": {"a": 2.8, "b": 2.9, "c": 2.2}, "frequency_below_which_heat_is_carried_in_100_nm_grains_cm-1": {"50%": 45, "90%": 90}, "percent_of_heat_by_the_lowest_three_branches_in_100_nm_grains": 73, "lattice_thermal_diffusivity_mm2_per_s": 3.3, "isochoric_heat_capacity_MJ_per_m3_K": 1.64, "heat_carriers": {"median_free_path_nm": 110, "median_speed_km_per_s": 2.1, "median_lifetime_ps": 43, "percent_of_heat_capacity_that_carries_half_the_heat": 0.55}, "frequency_below_which_heat_is_carried_cm-1": {"50%": 33, "90%": 73}, "percent_of_heat_by_frequency_cm-1": {"0 to 10": 4, "10 to 20": 20, "20 to 30": 21, "30 to 40": 17, "40 to 50": 17, "50 to 60": 7, "60 to 70": 2, "70 to 80": 4, "80 to 90": 2, "over 90": 5}, "percent_of_heat_by_branch": {"1": 33, "2": 30, "3": 23, "4": 1, "5": 1, "6": 4, "7 to 24": 7}, "modes_that_carry_the_most_heat": [{"branch": 3, "at": "q = (0, 1/7, 0)", "equivalent_wavevectors": 2, "frequency_cm-1": 26, "speed_km_per_s": 4.4, "lifetime_ps": 140, "percent_of_heat": 3.6}, {"branch": 3, "at": "q = (0, 0, 1/5)", "equivalent_wavevectors": 2, "frequency_cm-1": 23, "speed_km_per_s": 3.9, "lifetime_ps": 140, "percent_of_heat": 2.9}, {"branch": 3, "at": "q = (1/9, 1/7, 0)", "equivalent_wavevectors": 4, "frequency_cm-1": 30, "speed_km_per_s": 4.0, "lifetime_ps": 81, "percent_of_heat": 2.7}, {"branch": 3, "at": "q = (1/9, 1/7, 1/5)", "equivalent_wavevectors": 8, "frequency_cm-1": 40, "speed_km_per_s": 4.0, "lifetime_ps": 41, "percent_of_heat": 2.5}, {"branch": 1, "at": "q = (1/9, 0, 0)", "equivalent_wavevectors": 2, "frequency_cm-1": 8, "speed_km_per_s": 1.8, "lifetime_ps": 820, "percent_of_heat": 2.4}, {"branch": 3, "at": "q = (0, 1/7, 1/5)", "equivalent_wavevectors": 4, "frequency_cm-1": 37, "speed_km_per_s": 4.4, "lifetime_ps": 57, "percent_of_heat": 2.4}, {"branch": 1, "at": "q = (1/9, 1/7, 1/5)", "equivalent_wavevectors": 8, "frequency_cm-1": 17, "speed_km_per_s": 1.9, "lifetime_ps": 150, "percent_of_heat": 2.0}, {"branch": 2, "at": "q = (1/9, 0, 1/5)", "equivalent_wavevectors": 4, "frequency_cm-1": 17, "speed_km_per_s": 2.2, "lifetime_ps": 190, "percent_of_heat": 2.0}], "heat_capacity_weighted_anharmonic_linewidth_percent_of_frequency": 2.0, "cubic_forces_at_classical_thermal_displacements_percent_of_harmonic": 21, "four_phonon_percent_of_heat_carrying_phonons_scattering": 12, "tunnelling_percent_of_conductivity": 2}, "structure": {"cell": {"a": 8.094, "b": 8.215, "c": 11.456}, "sites": [["Cu", "8b", 0.25, 0.25, 0], ["Zn", "4a", 0, 0, 0.2297], ["Si", "4a", 0, 0, 0.7298], ["Te", "8c", 0, 0.2421, 0.8653], ["Se", "8d", 0.2351, 0, 0.6103]], "relaxed_in": "r²SCAN", "starting_structure": "a calculated one from the Open Quantum Materials Database"}, "ground_state": {"method": "r²SCAN", "program": "dft", "energy_above_hull_meV_per_atom": 48, "magnetic_order": "none"}, "notes_on_the_results": {"notes": ["The conductivity would be 15% higher without four-phonon scattering, and 1% lower in the relaxation-time approximation.", "Our own correction for the longest sound waves, which phono3py's mesh samples poorly, gives 15% of the conductivity.", "The grains' walls are taken to scatter every phonon. The conductivity in grains includes 0.10 W/(m K) of tunnelling, which was calculated again with the walls' scattering added to the modes' widths. The values by axis within one grain include tunnelling.", "By the fitted force constants, the lowest optical mode at Γ is 58 cm⁻¹, moving the atoms mostly along a, with 35% of its kinetic energy on Zn, 26% on Se, 19% on Cu and 18% on Te; and the lowest mode of the waves that double the cell, at the zone-boundary point q = (1, 0, 0), is 39 cm⁻¹, moving the atoms mostly along a, with 60% of its kinetic energy on Te and 40% on Cu. Under 40 cm⁻¹ the fit can be off by tens of cm⁻¹, and can hide a weak instability. A mode can be low because its atoms are heavy, so these shares needn't show which atom is held most loosely.", "A separate calculation of its harmonic spectrum, by frozen waves, found no imaginary mode at its own wavevectors."]}, "run_times": {"this_property": ["Drawing of randomly displaced supercells: 1 s on 4 vCPUs (Intel Xeon).", "r²SCAN single point, 182 runs: from 16 s (24 atoms, 32 k-points) to 81 s (40 atoms, 60 k-points) on 16 vCPUs, summing to 95 min.", "r²SCAN DFPT permittivity and Born charges with their ground state (8 atoms, 200 k-points, further k-points of its own for the field's response): 81 s on 16 vCPUs (AMD EPYC).", "phono3py and FourPhonon, phonon Boltzmann transport with three-phonon scattering and randomly sampled four-phonon processes, after a fit of force constants to given forces (8 atoms, 1,260 three-phonon q-points): 3.4 min on 16 vCPUs (AMD EPYC).", "Together these used 27 vCPU-hours."]}}